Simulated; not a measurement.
{"material": "amorphous SiO₂/largely crystalline HfO₂ with an oxide layer of Ba, at 10.9×10¹⁴ cations/cm²", "family": "thinner and thicker dipole layers between amorphous silica and largely crystalline hafnia", "design": {"dopant": "Ba", "codopant": null, "share": 50, "cations": 12}, "added_cations_1e14_per_cm2": {"Ba": 10.88}, "method": "Learned potentials made this structure. NEP89 quenched the two films, and PET-MAD relaxed them, and then, with every mass set to 25 u, melted the middle of the stack at 5000 K, held it at 3200 K for 4.5 ps, cooled it to 1400 K in 9 ps and then to 100 K, and relaxed it. r²SCAN at 500 eV (PAW, Γ point, dipole correction) then relaxed it for up to 12 steps, towards 0.12 eV/Å. Atoms tagged 0 stayed where the potentials put them, and those tagged 2 moved as one body. The undoped stacks' and crystalline oxides' values were calculated beforehand in the DFT code, with the same PAW files. A threshold shift is the vacuum step of a blank, which is the same stack with a layer of HfO₂, less this stack's. The blank's layer has as many cations as this one. What HSE06 adds to the blank is taken from a blank with eight. No cell was tested for whether bonds still join the silica to the hafnia.", "check_against_measurements": "At this dose the method failed its check. With La, Al and Y, mean shifts from the blank were 0.37 V off, where predicting no shift gives 0.29, though the three came out in the measured order. From the stack with no layer, which wasn't the check's zero, they were 0.20 V off. The measured values were interpolated or scaled from other doses, and the other elements and quantities are unchecked at this one. No measured shift was compared for Ba.", "limits": "There is no silicon channel, gate metal or fixed charge, and the layer was put at the interface by hand. The potentials have no explicit long-range electrostatics. PET-MAD's energies favour large dipoles more than r²SCAN's do, so it probably exaggerates differences between layers. The slab's free faces can set its gap. The melt's height is fixed by an assumed volume for each oxide, which the added thickness mostly repeats.", "note": "This is one small glass. Its step scatters from glass to glass by 0.6 to 1.2 V, depending on the layer, so only the mean of many is a prediction. A state's shares are as the DFT code divides it among the atoms, and another division would give other shares.", "zero_of_the_shifts": "The blank only adds HfO₂ to HfO₂, which should shift nothing, yet its vacuum step lies 0.41 ± 0.05 V from that of the stack with no layer, for an unknown cause. So the zero of these shifts is unsure by about that much, and those from the blank were mostly more negative than the measured ones.", "threshold_shift_of_all_cells_V": {"mean": -1.905, "standard_error": 0.092, "cells": 128, "mean_from_the_stack_with_no_layer": -1.495}, "r2SCAN": {"vacuum_step_hafnia_less_silica_eV": -0.772, "slab_gap_eV": 3.504, "highest_filled_state_shares": {"Si": 0.0, "O": 0.89, "Hf": 0.0, "Ba": 0.1}, "lowest_empty_state_shares": {"Si": 0.0, "O": 0.39, "Hf": 0.61, "Ba": 0.0}, "threshold_shift_V": -0.954, "largest_force_left_eV_per_angstrom": 1.129, "dopants": {"Ba": {"effective_coordination_number": 5.64, "oxygen_bond_angstrom": 2.716, "share_of_its_oxygens_on_Si": 0.67, "share_of_its_oxygens_on_Hf": 0.36}}, "Si_O_Si_bridges": 39, "oxygens_on_one_Si": 18, "O_O_bonds": 0}, "structure_from_the_learned_potentials": {"cell_angstrom": [10.5, 10.5, 31.0], "elements": "Si Si O O O O Si Si O Si Si Si O O Si O O O O O Si Si Si O Si Si O O Si Si O Si O O O O O Si Si O O O O O O O O O O O Si O Si O O O Si O O O Si O O O O O O O O Si Si O O O O O O O O Hf Hf O Hf Hf O O Hf O O Hf Hf O O O Hf O O O O O O O Hf O O Hf Hf Hf Hf O O Hf Hf O O O Hf Hf O O O O O O Hf O O Hf Hf O O O O Hf O O Hf O O O Hf O Hf O O O O Ba Ba Ba O O O Ba Ba O Ba Ba O O Ba Ba Ba O O Ba Ba O", "tags": "010100010111011111010101011000001110111100011011101101011010000110011010122222112222222112211212121211111112222112212221112122121212211111221111111111111111111111111111", "positions_angstrom": [[0.085, 1.847, 6.124], [1.041, 8.16, 9.149], [5.733, 1.923, 8.786], [5.185, 8.798, 11.914], [9.48, 2.924, 5.493], [9.494, 8.159, 6.064], [8.336, 3.964, 6.119], [2.999, 7.789, 18.469], [6.788, 7.422, 5.834], [5.959, 10.258, 11.887], [6.903, 1.536, 9.828], [4.69, 7.474, 11.097], [6.843, 3.628, 5.545], [7.364, 4.941, 12.809], [8.411, 8.803, 12.044], [2.295, 2.973, 12.254], [0.513, 5.402, 12.852], [0.841, 3.353, 14.534], [8.656, 5.58, 6.015], [0.749, 5.852, 15.484], [0.212, 9.227, 6.415], [2.092, 10.213, 14.532], [4.4, 2.756, 8.391], [0.764, 10.0, 15.399], [8.275, 7.118, 6.496], [8.796, 7.222, 9.564], [3.37, 6.786, 11.636], [4.267, 8.167, 5.052], [3.259, 9.254, 5.803], [3.869, 7.798, 8.171], [1.657, 8.867, 5.691], [5.261, 3.991, 5.806], [7.486, 10.039, 12.528], [8.308, 5.992, 10.502], [5.848, 6.31, 11.243], [4.216, 2.88, 5.181], [7.788, 7.458, 12.679], [0.682, 9.656, 11.923], [0.198, 4.882, 14.323], [3.632, 3.232, 9.704], [1.594, 2.156, 5.575], [10.28, 0.24, 5.928], [2.362, 7.375, 8.599], [4.692, 7.954, 9.531], [1.629, 7.939, 17.721], [8.092, 7.309, 8.116], [8.354, 1.468, 9.081], [5.044, 0.859, 12.567], [7.029, 2.531, 11.062], [3.715, 9.208, 7.373], [7.353, 6.183, 11.801], [8.497, 8.582, 10.414], [5.203, 6.975, 5.732], [7.084, 5.848, 15.493], [8.313, 3.641, 7.7], [1.3, 8.903, 10.558], [2.287, 2.892, 13.873], [0.012, 2.103, 7.725], [10.411, 7.009, 9.376], [4.516, 6.73, 7.171], [3.172, 1.799, 5.852], [5.078, 5.465, 5.106], [3.427, 1.845, 7.463], [1.904, 9.506, 12.994], [9.978, 3.491, 9.836], [3.462, 0.288, 5.295], [4.916, 3.97, 7.418], [9.919, 8.889, 12.586], [6.323, 0.072, 10.327], [9.313, 2.744, 8.594], [7.477, 4.696, 14.47], [0.502, 9.185, 8.033], [3.778, 6.347, 18.366], [4.4, 4.245, 24.135], [1.924, 2.489, 25.892], [4.733, 5.994, 25.946], [9.982, 2.487, 25.947], [1.924, 5.992, 25.893], [5.792, 9.537, 22.038], [9.198, 5.969, 20.249], [3.29, 9.491, 24.42], [7.172, 9.493, 25.891], [5.878, 7.74, 25.521], [0.626, 4.237, 25.522], [4.4, 0.742, 24.136], [1.872, 7.742, 23.934], [0.625, 7.738, 25.521], [8.037, 7.793, 20.257], [0.058, 7.42, 20.87], [0.628, 0.738, 25.522], [8.541, 9.49, 24.419], [8.174, 5.974, 22.176], [7.274, 9.24, 17.085], [9.652, 0.739, 24.134], [4.255, 5.907, 20.513], [7.123, 7.738, 23.934], [9.555, 9.731, 18.66], [1.924, 9.49, 25.892], [0.72, 9.783, 21.504], [7.174, 5.993, 25.894], [8.343, 2.526, 22.316], [8.338, 9.443, 22.294], [6.796, 4.206, 21.748], [8.172, 4.106, 20.177], [5.892, 2.391, 21.622], [1.719, 7.915, 21.849], [1.848, 4.063, 21.758], [3.289, 5.994, 24.42], [5.875, 0.74, 25.522], [4.732, 9.49, 25.946], [7.17, 2.49, 25.891], [4.483, 9.481, 20.397], [9.49, 9.254, 20.592], [9.983, 5.988, 25.944], [1.872, 4.241, 23.936], [7.017, 1.716, 17.571], [8.539, 2.488, 24.42], [8.54, 5.989, 24.419], [4.73, 2.494, 25.948], [5.404, 7.638, 20.296], [3.105, 2.516, 22.349], [3.167, 0.546, 20.172], [9.65, 4.236, 24.136], [8.556, 0.782, 20.399], [3.29, 2.493, 24.419], [7.122, 0.74, 23.935], [0.76, 2.212, 21.482], [5.875, 4.242, 25.523], [9.589, 2.662, 20.475], [7.12, 4.242, 23.936], [5.568, 5.924, 22.175], [1.873, 0.743, 23.935], [9.651, 7.74, 24.132], [6.758, 7.667, 21.868], [10.239, 2.533, 18.642], [2.726, 6.031, 22.181], [7.008, 0.755, 21.802], [2.942, 4.336, 20.158], [4.401, 7.742, 24.133], [9.982, 9.488, 25.946], [2.123, 0.789, 21.829], [0.125, 4.606, 20.873], [7.622, 0.086, 18.388], [3.139, 9.422, 22.272], [6.104, 0.09, 19.786], [2.446, 1.3, 14.271], [0.406, 0.654, 11.536], [2.768, 7.054, 14.131], [5.053, 3.6, 12.253], [9.326, 2.582, 12.165], [4.041, 9.039, 18.364], [9.059, 6.053, 18.324], [2.83, 7.833, 20.181], [9.834, 7.991, 16.506], [4.824, 2.444, 19.166], [9.121, 4.473, 14.595], [2.019, 4.315, 17.412], [5.01, 1.34, 15.482], [5.719, 4.73, 19.97], [3.243, 2.199, 17.284], [1.578, 4.879, 10.549], [6.331, 7.048, 17.664], [1.592, 0.358, 17.779], [3.481, 3.777, 14.479], [3.391, 9.495, 15.127], [2.913, 0.964, 10.785], [8.462, 3.74, 17.228], [6.767, 3.285, 14.675]]}, "structure_after_r2SCAN": {"cell_angstrom": [10.5, 10.5, 31.0], "elements": "Si Si O O O O Si Si O Si Si Si O O Si O O O O O Si Si Si O Si Si O O Si Si O Si O O O O O Si Si O O O O O O O O O O O Si O Si O O O Si O O O Si O O O O O O O O Si Si O O O O O O O O Hf Hf O Hf Hf O O Hf O O Hf Hf O O O Hf O O O O O O O Hf O O Hf Hf Hf Hf O O Hf Hf O O O Hf Hf O O O O O O Hf O O Hf Hf O O O O Hf O O Hf O O O Hf O Hf O O O O Ba Ba Ba O O O Ba Ba O Ba Ba O O Ba Ba Ba O O Ba Ba O", "tags": "010100010111011111010101011000001110111100011011101101011010000110011010122222112222222112211212121211111112222112212221112122121212211111221111111111111111111111111111", "positions_angstrom": [[0.085, 1.847, 6.124], [1.035, 8.142, 9.136], [5.733, 1.923, 8.786], [5.249, 8.713, 11.909], [9.48, 2.924, 5.493], [9.494, 8.159, 6.064], [8.336, 3.964, 6.119], [3.85, 6.958, 18.248], [6.788, 7.422, 5.834], [6.013, 10.177, 11.848], [6.9, 1.51, 9.819], [4.743, 7.37, 11.119], [6.843, 3.628, 5.545], [7.533, 4.784, 12.758], [8.476, 8.711, 12.058], [2.393, 2.971, 12.245], [0.055, 4.974, 12.486], [0.816, 3.309, 14.449], [8.656, 5.58, 6.015], [1.294, 5.863, 14.845], [0.212, 9.227, 6.415], [2.207, 10.075, 14.491], [4.4, 2.756, 8.391], [0.994, 9.716, 15.461], [8.275, 7.118, 6.496], [8.813, 7.179, 9.548], [3.472, 6.667, 11.746], [4.267, 8.167, 5.052], [3.259, 9.254, 5.803], [3.869, 7.798, 8.171], [1.657, 8.867, 5.691], [5.261, 3.991, 5.806], [7.527, 9.944, 12.513], [8.33, 5.923, 10.433], [5.927, 6.224, 11.269], [4.216, 2.88, 5.181], [7.873, 7.344, 12.664], [0.772, 9.556, 11.967], [0.269, 4.883, 14.076], [3.644, 3.225, 9.71], [1.594, 2.156, 5.575], [10.28, 0.24, 5.928], [2.362, 7.375, 8.599], [4.684, 7.87, 9.551], [2.672, 7.012, 17.199], [8.092, 7.309, 8.116], [8.355, 1.465, 9.078], [5.101, 0.784, 12.538], [6.99, 2.49, 11.065], [3.715, 9.208, 7.373], [7.452, 6.06, 11.786], [8.546, 8.526, 10.425], [5.203, 6.975, 5.732], [6.664, 5.698, 15.182], [8.313, 3.641, 7.7], [1.324, 8.841, 10.555], [2.292, 2.768, 13.841], [0.012, 2.103, 7.725], [10.422, 6.974, 9.323], [4.516, 6.73, 7.171], [3.172, 1.799, 5.852], [5.078, 5.465, 5.106], [3.427, 1.845, 7.463], [2.022, 9.335, 12.995], [9.997, 3.476, 9.821], [3.462, 0.288, 5.295], [4.916, 3.97, 7.418], [9.981, 8.816, 12.604], [6.359, 0.02, 10.292], [9.313, 2.744, 8.594], [7.629, 4.654, 14.448], [0.502, 9.185, 8.033], [4.604, 5.5, 18.251], [5.112, 3.336, 23.967], [2.635, 1.58, 25.725], [5.444, 5.085, 25.779], [10.694, 1.578, 25.78], [2.636, 5.083, 25.726], [6.503, 8.664, 21.872], [9.944, 5.045, 20.05], [4.001, 8.582, 24.252], [7.884, 8.584, 25.724], [6.589, 6.831, 25.354], [1.338, 3.327, 25.355], [5.112, -0.167, 23.968], [2.584, 6.833, 23.766], [1.337, 6.829, 25.354], [8.76, 6.837, 20.069], [0.799, 6.478, 20.725], [1.34, -0.172, 25.355], [9.252, 8.581, 24.252], [8.912, 5.069, 22.023], [8.201, 8.643, 17.086], [10.364, -0.17, 23.967], [4.989, 5.015, 20.356], [7.834, 6.829, 23.767], [10.443, 8.873, 18.621], [2.635, 8.58, 25.725], [1.425, 8.853, 21.419], [7.886, 5.084, 25.726], [9.092, 1.641, 22.137], [9.016, 8.477, 22.152], [7.51, 3.338, 21.594], [8.864, 3.243, 20.008], [6.616, 1.513, 21.49], [2.474, 7.021, 21.654], [2.564, 3.146, 21.542], [4.001, 5.084, 24.252], [6.587, -0.169, 25.354], [5.443, 8.581, 25.779], [7.882, 1.58, 25.724], [5.272, 8.655, 20.206], [10.215, 8.313, 20.467], [10.695, 5.079, 25.777], [2.584, 3.332, 23.769], [7.524, 1.062, 17.398], [9.251, 1.578, 24.253], [9.252, 5.079, 24.252], [5.441, 1.585, 25.78], [6.097, 6.773, 20.186], [3.777, 1.602, 22.179], [3.893, -0.355, 19.992], [10.362, 3.327, 23.968], [9.278, -0.182, 20.363], [4.002, 1.584, 24.252], [7.834, -0.169, 23.768], [1.547, 1.263, 21.02], [6.586, 3.333, 25.356], [10.207, 1.741, 20.333], [7.832, 3.333, 23.769], [6.296, 5.038, 22.034], [2.584, -0.166, 23.767], [10.363, 6.83, 23.965], [7.501, 6.773, 21.713], [10.304, 1.222, 18.406], [3.45, 5.14, 21.988], [7.691, -0.151, 21.655], [3.653, 3.48, 19.981], [5.113, 6.833, 23.966], [10.694, 8.579, 25.779], [2.828, -0.137, 21.649], [0.832, 3.632, 20.636], [8.524, -0.396, 18.261], [3.882, 8.52, 22.088], [6.888, -0.705, 19.611], [2.326, 1.176, 14.189], [0.525, 0.574, 11.626], [3.651, 7.018, 14.525], [5.05, 3.637, 12.185], [9.348, 2.529, 12.123], [4.934, 8.168, 18.156], [9.942, 5.113, 18.11], [3.478, 7.064, 19.895], [10.472, 7.456, 16.406], [5.456, 1.618, 19.012], [9.247, 4.952, 14.845], [2.693, 3.968, 17.058], [5.294, 1.18, 15.27], [6.424, 3.826, 19.845], [3.704, 1.728, 17.173], [1.595, 4.897, 10.51], [7.154, 6.466, 17.656], [2.232, -0.273, 17.732], [3.542, 3.502, 14.562], [3.604, 9.558, 15.106], [2.944, 0.925, 10.792], [9.145, 2.868, 16.833], [7.367, 3.096, 14.706]]}, "run_times": ["melt and quench of 2 cells with the learned potential PET-MAD, 64 runs (168 atoms): 2,013 to 5,289 s each on 4 vCPUs (AMD EPYC, Intel Xeon).", "r²SCAN relaxation, 127 runs (168 atoms): 137 to 1,746 s each on 16 vCPUs (AMD EPYC, Intel Xeon).", "HSE06 single point, 4 runs (168 atoms): 495 to 1,125 s each on 16 vCPUs (AMD EPYC, Intel Xeon).", "r²SCAN relaxation (168 atoms): 643 s on 16 vCPUs (AMD EPYC)."]}